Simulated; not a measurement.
{"formula": "Ir4Ge5", "space_group": "P-4c2", "property": "surface energy and band edges", "of": {"face": "(1 0 0)", "terminations": ["half a plane of Ge, with Ge at 0.16 Å and Ge at 0.44 Å beneath it as cut", "half a plane of Ge, with Ge at 0.55 Å and Ge at 0.65 Å beneath it as cut"]}, "method": {"name": "r²SCAN on a slab, with HSE06 for the band edges that are marked so", "program": "dft", "known_error": "In our tests on ten faces, ionisation energies were on average 0.4 eV off in HSE06 and 0.8 in r²SCAN, and up to 1.1 and 1.7 too low (MgO), and seven faces' affinities 0.3 and 0.4 eV off on average, and up to 0.9 and 1.2; the surface energy is untested."}, "notes": ["The band edges given are the crystal's own.", "The surface stress is rough: in our test on one face of a metal, it went from 0.8 to 1.9 N/m with the mesh and the thickness.", "The cut leaves half of one plane on each side, and a face that ends in a whole plane can have very different values.", "The cut breaks 20.3 Ir–Ge (2.40 to 3.06 Å) bonds per nm², besides 3.9 Ir–Ir (2.92 to 3.00 Å) contacts, for the two new faces together.", "The slab's two sides differ, so its energy and stress are their means, and any pair of numbers is in the order of the terminations.", "The slab is bare and stoichiometric. A learned potential (PET-OMat) chose its cut and starting positions, from which r²SCAN relaxed it, with its middle held. A reconstruction may have been missed.", "The values leave out spin–orbit coupling.", "The remaining notes are on the crystal's structure and ground state.", "In an intermetallic compound, boride, carbide or silicide of a transition metal, the gap in r²SCAN can be too wide as well as too narrow."], "caution": "Some of these results are doubtful; see the notes after them.", "structure": {"cell": {"a": 5.643, "c": 18.365}, "sites": [["Ir", "2a", 0, 0, 0.25], ["Ir", "2c", 0, 0, 0], ["Ir", "4h", 0.5, 0.5, 0.1361], ["Ir", "4i", 0, 0.5, 0.0557], ["Ir", "4i", 0, 0.5, 0.3237], ["Ge", "4e", 0.3222, 0.3222, 0.25], ["Ge", "8j", 0.1465, 0.2252, 0.6448], ["Ge", "8j", 0.1961, 0.341, 0.4445]], "relaxed_in": "r²SCAN", "starting_structure": "a calculated one from the Materials Project", "slab": {"atoms": 108, "thickness_A": 16.9, "surface_cell": {"a": 5.64, "b": 18.37, "gamma": 90.0}}}, "values": {"mean_surface_energy_J_per_m2": 1.91, "ionisation_energy_eV": [4.65, 4.62], "electron_affinity_eV": [4.42, 4.4], "ionisation_energy_hse06_eV": [4.61, 4.56], "electron_affinity_hse06_eV": [4.18, 4.13], "work_function_eV": [4.88, 4.85], "mean_tensile_surface_stress_averaged_over_directions_N_per_m": 1.7, "outer_atoms_move_out_from_slab_middle_A": [{"Ge": -0.3}, {"Ge": -0.56}]}, "ground_state": {"method": "r²SCAN", "program": "dft", "energy_above_hull_meV_per_atom": 0, "magnetic_order": "none"}, "notes_on_the_results": {"notes": ["Relaxing forms new Ir–Ge bonds of 2.54 Å in place of severed ones.", "It moves Ge atoms by up to 1.6 Å, so the values are of a face that has rearranged, and may no longer end as it was cut.", "The slab has no gap, because its faces have states of their own or charge passes between them. Moments or a larger reconstruction could open a gap and lower the energy.", "In the slab's middle the Fermi level lies 0.2 eV under the crystal's gap. In a thick crystal, charge would pass between the face and the inside and bend the bands, so the ionisation energy and the affinity may be too low by about as much.", "The band edges in HSE06 rest on its gap for the crystal, of 0.43 eV. In our tests on eight semiconductors of Ru or Ir, HSE06's gaps were 0.3 eV wider than measured on average, and r²SCAN's were the nearer in six.", "HSE06 was run on a mesh that is coarse for a slab with no gap, so its band edges are less sure.", "Another cut of this face gives 1.93 J/m², as the mean of its two sides.", "The remaining notes are on the crystal's structure and ground state.", "Learned potentials relaxed some other structures of this formula and put them higher, and DFT didn't calculate them, so one may still be lower.", "The ground state's band edges weren't searched for again with spin–orbit coupling, so its gap with that may be too wide."]}, "run_times": {"this_property": ["The learned potential PET-OMat, first guess at the structure, which DFT may not use (36 atoms): 16 s on 4 vCPUs (AMD EPYC).", "The learned potential PET-OMat, screening and relaxations of candidate slabs, 4 runs: from 2.5 min (at most 128 atoms, 1 face) to 6.3 min (at most 128 atoms, 9 faces) on 16 vCPUs (AMD EPYC), summing to 16 min.", "r²SCAN single point, 30 runs: from 26 s (72 atoms, 9 k-points, cell with vacuum) to 14 min (180 atoms, 20 k-points, cell with vacuum) on 16 vCPUs (AMD EPYC), summing to 2.3 h.", "r²SCAN single point, 3 runs (36 atoms): from 30 s (50 k-points) to 61 s (60 k-points) on 4 vCPUs (AMD EPYC), summing to 2.4 min.", "r²SCAN relaxation in a fixed cell, 16 runs (cell with vacuum): from 36 s (36 atoms, 16 k-points, 7 steps) to 11 min (108 atoms, 14 k-points, 11 steps) on 16 vCPUs (AMD EPYC), summing to 69 min.", "r²SCAN relaxation in a fixed cell, 2 runs (180 atoms, 14 k-points, cell with vacuum, 6 steps): 6.5 to 8.6 min each on 32 vCPUs (AMD EPYC).", "HSE06 single point with band energies, 2 runs (36 atoms, 18 k-points): 55 s (bands at 2 k-points) and 1.7 min (bands at 3 k-points) on 32 vCPUs (AMD EPYC).", "r²SCAN single point with band energies (36 atoms, 36 k-points, bands at 1 k-point): 31 s on 4 vCPUs (AMD EPYC).", "HSE06 single point, 3 runs (cell with vacuum): from 3.2 min (36 atoms, 16 k-points) to 21 min (72 atoms, 8 k-points) on 16 vCPUs (AMD EPYC), summing to 32 min.", "HSE06 single point (72 atoms, 8 k-points, cell with vacuum): 10 min on 32 vCPUs (Intel Xeon).", "Together these used 84 vCPU-hours.", "These runs were for 6 cuts of its faces together."]}}